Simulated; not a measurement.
{"series": "infrared bands: on α-cristobalite SiO₂(101) with 4.9 single silanols per nm²: first ZnMe₂ binds at O–H and loses Me as CH₄; then H₂O replaces the grafted group's Me with OH, releasing CH₄; and in this step HfL₄ binds at the grafted group's O–H and loses L as HL", "what_changes": "the ligand L", "about": "These values are gathered from the members' own records, and the series may have further members that aren't given here. A pair of members is compared in the methods that have both. The methods disagree on it if two put it in opposite orders, each by more than any stated margin, and it's otherwise too close to tell if one is within that margin. Signs are counted likewise. A percentage is null where the mean size is within the margin. Agreement between methods doesn't show that they're right.", "quantities": [{"quantity": "the harmonic wavenumber of the highest heavy-atom stretch of O on two M, after the step, in cm⁻¹", "methods_and_checks": ["Plane-wave PAW DFT on slabs in VASP 6.6.1, with each method's force constants at its own minimum, for the atoms around the named group alone. In the quantity's name, M stands for an added group's central atom, A for one of the face's own atoms other than C, N, O or a chalcogen, and Hal for a halogen. A mean is over r²SCAN+rVV10's modes of that motion, by our code's assignment, whatever their phase or intensity, so neither it nor a highest mode need be where a member's band peaks. The other methods' modes are matched to those. Anharmonicity, which these values lack, lowers a stretch of H by about 4%, or more if it's hydrogen-bonded. Against 27 measured bands of groups on oxides and nitrides, mostly as powders or films, r²SCAN+rVV10's wavenumbers (with anharmonicity for stretches of H, and otherwise harmonic) are a median 1.5% off, or 27 cm⁻¹, with 11 too high. 25 are within 6%, and the worst is 9% off. Of 24 differences of 20 cm⁻¹ or more between like bands, 19 have the right sign, and their median error is 60%. 2 more measured bands couldn't be matched with a calculated one. 1 hadn't finished, and couldn't turn the verdict. That missed our marks, which were a median of 2.5%, nine in ten within 6%, four signs in five, and differences to 50%."], "members": [{"member": "Cl", "note": "Here it's the highest heavy-atom stretch of O on Hf and Zn. Its own record lists a doubt.", "r²SCAN+rVV10": 939.0, "rev-vdW-DF2": 914.0, "PBEsol": 918.0}, {"member": "NMe₂", "note": "Here it's the highest heavy-atom stretch of O on Hf and Zn. Its own record lists a doubt.", "r²SCAN+rVV10": 739.0, "rev-vdW-DF2": 720.0, "PBEsol": 725.0}], "agreement": {"margin": 10.0, "all methods": {"on_each_member's_sign": {"agree": 2, "disagree": 0}, "on_each_pair's_order": {"agree": 1, "disagree": 0}}, "rev-vdW-DF2 against r²SCAN+rVV10": {"on_each_member's_sign": {"agree": 2, "disagree": 0}, "on_each_pair's_order": {"agree": 1, "disagree": 0}, "mean_difference": -22.0, "mean_absolute_difference_as_percent_of_the_mean_size": 2.6, "mean_absolute_difference_in_changes_between_members_as_percent_of_their_mean_size": 3.0}, "PBEsol against r²SCAN+rVV10": {"on_each_member's_sign": {"agree": 2, "disagree": 0}, "on_each_pair's_order": {"agree": 1, "disagree": 0}, "mean_difference": -17.5, "mean_absolute_difference_as_percent_of_the_mean_size": 2.1, "mean_absolute_difference_in_changes_between_members_as_percent_of_their_mean_size": 3.5}}}]}